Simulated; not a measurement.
{"formula": "SbTe", "space_group": "Imm2", "property": "one free layer's structure and bands, and the energy to peel it off the crystal", "method": {"name": "r²SCAN+rVV10", "program": "dft", "known_error": "In our tests its exfoliation energies lay within the wide scatter of measurements for three crystals and 35% under the one measurement for a fourth, and of gapless layers only graphene has been compared, whose work function it put 0.3 eV too low."}, "notes": ["The layer's values leave out spin–orbit coupling.", "The layer was relaxed with about 14 Å of vacuum between its images, keeping its symmetry, and wasn't tested for distortions or unstable vibrations. Its cell is converged to about 0.3% by its stress, with any steps made between relaxations in fixed cells.", "The space group and the ground state are the bulk crystal's, as are the sizes of the errors in the later notes, though their warnings about the method hold for the layer too."], "caution": "Some of these results are doubtful; see the notes after them.", "values": {"exfoliation_energy_meV_per_Å2": 21.5, "exfoliation_energy_meV_per_atom": 96, "layer_band_gap_eV": 0.0, "layer_work_function_eV": 4.84, "layer_magnetic_order": "none", "layer_thickness_between_outermost_nuclei_Å": 4.21, "layer_strain_when_freed_percent": {"least": -0.2, "greatest": 1.6}, "layer_spacing_in_the_crystal_Å": 7.52, "shortest_contact_between_layers_Å": 3.96}, "structure": {"free_layer": {"layer_group_in_its_standard_setting": "pm2m", "cell": {"a": 4.181, "b": 4.344, "gamma": 90.0}, "columns": ["element", "x", "y", "height_Å"], "atoms": [["Sb", 0.0, 0.2137, -1.46], ["Sb", 0.0, 0.2137, 1.46], ["Te", 0.5, 0.7863, -2.106], ["Te", 0.5, 0.7863, 2.106]], "relaxed_in": "r²SCAN+rVV10"}, "bulk_crystal": {"cell": {"a": 4.187, "b": 15.042, "c": 4.277}, "sites": [["Sb", "4d", 0, 0.0975, 0], ["Te", "4d", 0, 0.3601, 0.0517]], "relaxed_in": "r²SCAN+rVV10", "starting_structure": "a calculated one from the Alexandria database"}}, "ground_state": {"method": "r²SCAN+rVV10", "program": "dft", "energy_above_hull_meV_per_atom": 72, "magnetic_order": "none"}, "notes_on_the_results": {"notes": ["The layer's bands touch or nearly do, so in this method any gap is under 0.05 eV.", "The shortest contact between the crystal's layers is Sb–Te, which may be partly a chemical bond, unlike those in the van der Waals crystals of our tests.", "The remaining notes are on the crystal's structure and ground state.", "Another structure of this formula, one from the Materials Project in space group P-3m1, lies 69 meV per atom below the crystal.", "The ground state's bands, in r²SCAN+rVV10, touch or overlap only slightly, and that functional can close a real gap."]}, "run_times": {"this_property": ["r²SCAN+rVV10 single point, 3 runs (4 atoms, 1,521 k-points): 23 to 50 s each on 16 vCPUs (AMD EPYC), summing to 97 s.", "r²SCAN+rVV10 single point, 2 runs (4 atoms, cell with vacuum): 10 s (56 k-points) and 20 s (169 k-points) on 4 vCPUs (AMD EPYC).", "r²SCAN+rVV10 relaxation in a fixed cell, 4 runs (4 atoms, 169 k-points, cell with vacuum): from 13 s to 14 s (both of those: 6 steps) on 16 vCPUs (AMD EPYC), summing to 54 s.", "r²SCAN+rVV10 single point with band energies, 3 runs (4 atoms, 56 k-points, cell with vacuum): from 21 s (bands at 44 k-points) to 24 s (bands at 97 k-points) on 4 vCPUs (AMD EPYC), summing to 67 s.", "r²SCAN+rVV10 single point with band energies (4 atoms, 56 k-points, bands at 433 k-points, cell with vacuum): 20 s on 16 vCPUs (AMD EPYC).", "Together these used 52 vCPU-minutes."]}}